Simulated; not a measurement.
{"material": "amorphous SiO₂/largely crystalline HfO₂ with an oxide layer of 75% Al and 25% Sc", "family": "dipole layers between amorphous silica and largely crystalline hafnia", "design": {"dopant": "Sc", "codopant": "Al", "share": 75}, "added_cations_1e14_per_cm2": {"Al": 5.44, "Sc": 1.81}, "method": "Learned potentials made this structure. NEP89 quenched the two films, and PET-MAD relaxed them, and then, with every mass set to 25 u, melted the middle of the stack at 5000 K, held it at 3200 K for 4.5 ps, cooled it to 1400 K in 9 ps and then to 100 K, and relaxed it. r²SCAN at 500 eV (PAW, Γ point, dipole correction) then relaxed it for up to 12 steps, towards 0.12 eV/Å. Atoms tagged 0 stayed where the potentials put them, and those tagged 2 moved as one body. The undoped stacks' and crystalline oxides' values were calculated beforehand in the DFT code, with the same PAW files. A threshold shift is the vacuum step of a blank, which is the same stack with a layer of HfO₂, less this stack's.", "check_against_measurements": "This method missed its check: for six elements, differences between mean shifts were 0.32 V off, where 0.25 was allowed and predicting no change gives 0.44. That supports a large change's direction, and not its size. The other quantities are unchecked. Measured with Al alone, in other stacks: +40 mV for each 10¹⁴/cm² (Suarez-Segovia et al., IEEE Electron Device Letters), and +0.12 V for 0.56 nm of its oxide (Zheng et al., IEEE Transactions on Electron Devices, 2022). Measured with Sc alone, in other stacks: −0.05 V for a whole film of its oxide, with fixed charge taken out (Adachi et al., ECS Transactions 11(4), 157, 2007).", "limits": "There is no silicon channel, gate metal or fixed charge, and the layer was put at the interface by hand. The potentials have no explicit long-range electrostatics. PET-MAD's energies favour large dipoles more than r²SCAN's do, so it probably exaggerates differences between layers. The slab's free faces can set its gap. The melt's height is fixed by an assumed volume for each oxide, which the added thickness mostly repeats.", "note": "This is one small glass. Its step scatters from glass to glass by 0.6 to 1.2 V, depending on the layer, so only the mean of many is a prediction. A state's shares are as the DFT code divides it among the atoms, and another division would give other shares.", "zero_of_the_shifts": "The blank only adds HfO₂ to HfO₂, which should shift nothing, yet its vacuum step lies 0.26 ± 0.05 V from that of the stack with no layer, for an unknown cause. So the zero of these shifts is unsure by about that much, and those from the blank were mostly more negative than the measured ones.", "threshold_shift_of_all_cells_V": {"mean": 0.098, "standard_error": 0.076, "cells": 128, "mean_from_the_stack_with_no_layer": 0.363}, "r2SCAN": {"vacuum_step_hafnia_less_silica_eV": -1.578, "slab_gap_eV": 4.048, "highest_filled_state_shares": {"Si": 0.01, "O": 0.94, "Hf": 0.0, "Al": 0.05, "Sc": 0.0}, "lowest_empty_state_shares": {"Si": 0.0, "O": 0.45, "Hf": 0.54, "Al": 0.0, "Sc": 0.0}, "threshold_shift_V": 0.038, "largest_force_left_eV_per_angstrom": 0.101, "dopants": {"Al": {"effective_coordination_number": 4.0, "oxygen_bond_angstrom": 1.76, "share_of_its_oxygens_on_Si": 0.39, "share_of_its_oxygens_on_Hf": 0.5}, "Sc": {"effective_coordination_number": 5.38, "oxygen_bond_angstrom": 2.094, "share_of_its_oxygens_on_Si": 0.4, "share_of_its_oxygens_on_Hf": 0.7}}, "Si_O_Si_bridges": 43, "oxygens_on_one_Si": 10, "O_O_bonds": 0}, "structure_from_the_learned_potentials": {"cell_angstrom": [10.5, 10.5, 29.0], "elements": "Si O Si O O O O Si Si Si O Si Si O O O O O Si O O O Si Si O O Si O O Si Si O Si O O O O O Si O O Si O O O O O Si Si O O O O Si Si O O O O O O Si Si O O O O Si O Si O O O Hf Hf O Hf Hf O Hf Hf O O O O O O O O O Hf Hf Hf O O O O O O O Hf Hf Hf Hf O O O O Hf O O O Hf O O Hf O O O O O Hf O O O O O Hf O O O O Hf O Hf Hf Hf Hf O O O O O Hf Al O Sc O O Al Al O Sc O O O O Al O Al O O Al O", "tags": "11111001000011011001110101010110000100111000010100101100000111001011101122211121121121111122211112121112121211111212221211212212111211111211122111111111111111111111", "positions_angstrom": [[6.381, 6.764, 9.782], [9.035, 10.436, 12.896], [0.22, 5.365, 9.919], [2.683, 9.925, 12.672], [7.542, 10.476, 10.347], [4.228, 0.771, 6.154], [3.615, 0.023, 8.508], [10.018, 7.263, 12.251], [8.544, 1.323, 6.27], [1.654, 8.799, 6.774], [7.317, 7.693, 6.251], [6.32, 3.353, 6.306], [7.868, 4.495, 10.995], [7.32, 3.395, 9.948], [10.498, 6.438, 8.695], [6.905, 5.796, 10.946], [9.338, 4.688, 10.382], [3.289, 8.769, 6.605], [4.272, 9.977, 7.123], [6.676, 8.253, 10.181], [0.705, 1.002, 12.365], [0.73, 7.918, 13.254], [1.027, 1.058, 5.985], [5.874, 3.04, 9.384], [3.034, 5.487, 8.171], [5.289, 2.074, 10.598], [7.544, 6.204, 6.893], [9.094, 8.262, 11.346], [8.376, 9.32, 8.134], [4.707, 2.474, 12.076], [8.89, 3.142, 13.207], [3.107, 3.1, 7.28], [0.102, 6.146, 7.115], [7.594, 2.522, 5.721], [7.888, 10.376, 5.854], [8.968, 2.21, 11.863], [9.104, 5.886, 6.586], [1.35, 9.315, 8.316], [2.2, 0.697, 11.826], [9.843, 0.392, 10.102], [2.284, 5.108, 13.493], [2.081, 4.222, 7.815], [1.308, 1.248, 7.59], [0.946, 4.78, 6.808], [2.177, 1.953, 5.207], [3.197, 1.91, 12.112], [8.712, 1.345, 7.914], [7.619, 9.029, 11.169], [7.343, 9.203, 6.854], [6.665, 4.953, 6.313], [4.506, 4.058, 12.426], [1.139, 9.95, 5.727], [5.405, 2.151, 13.521], [3.888, 5.556, 9.483], [8.544, 0.18, 9.038], [5.803, 9.532, 7.246], [6.145, 2.661, 7.784], [0.892, 7.412, 6.465], [7.179, 6.339, 8.472], [7.796, 4.183, 12.592], [1.165, 4.146, 9.252], [9.745, 0.835, 11.695], [2.012, 0.276, 8.702], [4.918, 3.121, 5.469], [2.874, 5.573, 10.694], [10.025, 1.533, 5.625], [1.973, 0.644, 10.236], [7.857, 9.804, 13.806], [4.877, 4.283, 9.427], [3.613, 2.255, 5.98], [4.814, 6.852, 9.474], [6.983, 9.055, 12.66], [2.044, 9.738, 21.944], [9.05, 8.067, 23.075], [0.31, 5.63, 21.466], [0.291, 6.429, 19.421], [9.122, 2.741, 20.81], [8.96, 2.708, 16.943], [9.059, 4.641, 21.972], [4.099, 2.944, 18.015], [5.336, 8.313, 19.452], [7.3, 6.822, 23.202], [8.796, 2.103, 18.872], [7.271, 1.249, 20.721], [5.548, 1.675, 22.649], [10.109, 7.32, 16.478], [7.281, 9.104, 19.906], [2.705, 7.764, 14.72], [5.283, 4.689, 18.031], [1.315, 10.031, 15.423], [3.791, 0.339, 22.482], [7.292, 0.339, 22.493], [5.547, 8.075, 23.068], [3.572, 9.153, 19.499], [3.788, 3.764, 20.201], [8.619, 8.862, 14.966], [2.537, 4.526, 17.683], [3.802, 9.261, 23.785], [7.474, 1.226, 16.9], [9.05, 1.671, 22.665], [10.257, 9.348, 16.839], [1.495, 1.52, 16.207], [2.019, 7.965, 19.375], [3.81, 5.634, 21.465], [6.813, 10.475, 14.824], [2.049, 1.675, 22.647], [7.627, 6.372, 19.355], [2.039, 7.168, 21.268], [7.164, 5.392, 17.525], [3.713, 1.386, 20.765], [8.425, 9.187, 17.687], [2.118, 7.123, 17.558], [2.025, 2.677, 20.948], [5.56, 4.647, 21.962], [7.263, 3.744, 16.435], [0.289, 0.337, 22.492], [5.541, 7.167, 21.262], [3.8, 6.82, 23.205], [7.501, 6.754, 16.072], [0.296, 9.257, 23.793], [2.314, 2.741, 14.772], [7.162, 0.609, 18.745], [7.29, 9.26, 23.793], [3.783, 6.554, 19.542], [2.059, 4.645, 21.963], [0.3, 6.816, 23.211], [7.298, 3.788, 20.451], [7.315, 5.631, 21.464], [0.339, 3.816, 20.337], [10.169, 0.872, 16.827], [9.22, 4.765, 17.676], [5.549, 9.74, 21.933], [6.638, 8.814, 16.373], [0.359, 3.267, 16.257], [0.614, 5.499, 17.464], [8.867, 7.986, 19.406], [5.553, 2.737, 20.905], [2.046, 8.07, 23.073], [5.788, 9.803, 17.931], [0.287, 8.991, 18.757], [0.373, 1.35, 20.735], [9.053, 7.164, 21.267], [9.044, 9.734, 21.947], [3.892, 6.05, 17.446], [1.568, 6.561, 14.191], [4.719, 2.684, 16.127], [6.525, 1.964, 15.26], [8.418, 2.405, 14.572], [4.296, 5.633, 15.464], [4.368, 7.146, 14.436], [1.041, 3.981, 14.587], [2.547, 1.67, 17.806], [4.066, 3.716, 14.532], [9.192, 6.573, 13.472], [5.611, 1.976, 18.932], [5.26, 8.366, 15.191], [10.314, 3.796, 13.441], [3.515, 5.483, 12.249], [5.63, 7.277, 17.721], [8.946, 7.088, 15.118], [4.442, 6.788, 12.795], [0.866, 5.559, 15.422], [1.908, 9.16, 13.987], [0.418, 6.326, 11.273]]}, "structure_after_r2SCAN": {"cell_angstrom": [10.5, 10.5, 29.0], "elements": "Si O Si O O O O Si Si Si O Si Si O O O O O Si O O O Si Si O O Si O O Si Si O Si O O O O O Si O O Si O O O O O Si Si O O O O Si Si O O O O O O Si Si O O O O Si O Si O O O Hf Hf O Hf Hf O Hf Hf O O O O O O O O O Hf Hf Hf O O O O O O O Hf Hf Hf Hf O O O O Hf O O O Hf O O Hf O O O O O Hf O O O O O Hf O O O O Hf O Hf Hf Hf Hf O O O O O Hf Al O Sc O O Al Al O Sc O O O O Al O Al O O Al O", "tags": "11111001000011011001110101010110000100111000010100101100000111001011101122211121121121111122211112121112121211111212221211212212111211111211122111111111111111111111", "positions_angstrom": [[6.384, 6.808, 9.769], [9.143, 10.515, 12.784], [0.274, 5.398, 9.923], [2.841, 10.105, 12.58], [7.556, 10.518, 10.339], [4.228, 0.771, 6.154], [3.615, 0.023, 8.508], [10.115, 7.372, 12.164], [8.544, 1.323, 6.27], [1.654, 8.799, 6.774], [7.317, 7.693, 6.251], [6.32, 3.353, 6.306], [7.9, 4.58, 10.979], [7.375, 3.488, 9.912], [10.498, 6.438, 8.695], [6.909, 5.855, 10.947], [9.381, 4.784, 10.42], [3.289, 8.769, 6.605], [4.272, 9.977, 7.123], [6.695, 8.294, 10.168], [0.792, 1.115, 12.325], [0.839, 8.084, 13.128], [1.027, 1.058, 5.985], [5.934, 3.092, 9.36], [3.034, 5.487, 8.171], [5.373, 2.119, 10.563], [7.544, 6.204, 6.893], [9.155, 8.316, 11.24], [8.376, 9.32, 8.134], [4.789, 2.577, 12.016], [9.058, 3.252, 13.107], [3.107, 3.1, 7.28], [0.102, 6.146, 7.115], [7.594, 2.522, 5.721], [7.888, 10.376, 5.854], [9.077, 2.304, 11.772], [9.104, 5.886, 6.586], [1.35, 9.315, 8.316], [2.289, 0.867, 11.765], [9.879, 0.407, 10.053], [2.459, 5.246, 13.424], [2.081, 4.222, 7.815], [1.308, 1.248, 7.59], [0.946, 4.78, 6.808], [2.177, 1.953, 5.207], [3.24, 2.125, 12.006], [8.712, 1.345, 7.914], [7.667, 9.06, 11.134], [7.343, 9.203, 6.854], [6.665, 4.953, 6.313], [4.689, 4.179, 12.355], [1.139, 9.95, 5.727], [5.472, 2.218, 13.448], [3.93, 5.584, 9.442], [8.544, 0.18, 9.038], [5.803, 9.532, 7.246], [6.145, 2.661, 7.784], [0.892, 7.412, 6.465], [7.179, 6.339, 8.472], [7.882, 4.25, 12.575], [1.18, 4.154, 9.26], [9.85, 0.926, 11.614], [2.012, 0.276, 8.702], [4.918, 3.121, 5.469], [2.936, 5.562, 10.666], [10.025, 1.533, 5.625], [1.992, 0.76, 10.196], [7.99, 9.913, 13.721], [4.941, 4.335, 9.381], [3.613, 2.255, 5.98], [4.823, 6.904, 9.429], [7.095, 9.094, 12.645], [2.21, 10.009, 21.751], [9.216, 8.338, 22.882], [0.477, 5.901, 21.273], [0.484, 6.658, 19.246], [9.286, 3.007, 20.619], [9.125, 2.916, 16.766], [9.226, 4.912, 21.779], [4.24, 3.187, 17.876], [5.474, 8.582, 19.277], [7.467, 7.093, 23.01], [8.966, 2.323, 18.705], [7.43, 1.537, 20.548], [5.714, 1.946, 22.456], [10.229, 7.497, 16.439], [7.437, 9.367, 19.76], [2.854, 7.921, 14.549], [5.428, 4.924, 17.844], [1.471, 10.204, 15.302], [3.957, 0.61, 22.289], [7.458, 0.61, 22.3], [5.714, 8.346, 22.875], [3.707, 9.41, 19.317], [3.954, 4.035, 20.012], [8.794, 9.006, 14.872], [2.697, 4.777, 17.482], [3.969, 9.532, 23.592], [7.627, 1.461, 16.756], [9.217, 1.942, 22.472], [10.384, 9.566, 16.666], [1.651, 1.707, 16.083], [2.17, 8.204, 19.173], [3.977, 5.904, 21.272], [6.987, 10.641, 14.728], [2.216, 1.946, 22.454], [7.782, 6.633, 19.176], [2.205, 7.439, 21.075], [7.326, 5.56, 17.38], [3.884, 1.658, 20.583], [8.546, 9.426, 17.518], [2.282, 7.372, 17.355], [2.187, 2.945, 20.757], [5.727, 4.918, 21.769], [7.427, 3.959, 16.23], [0.456, 0.608, 22.299], [5.707, 7.438, 21.069], [3.966, 7.091, 23.012], [7.644, 6.936, 15.96], [0.462, 9.528, 23.6], [2.47, 2.907, 14.657], [7.313, 0.863, 18.584], [7.456, 9.531, 23.6], [3.934, 6.809, 19.354], [2.226, 4.916, 21.77], [0.467, 7.087, 23.018], [7.463, 4.074, 20.23], [7.482, 5.902, 21.271], [0.501, 4.082, 20.146], [10.321, 1.076, 16.682], [9.379, 4.953, 17.525], [5.716, 10.011, 21.74], [6.764, 8.984, 16.245], [0.524, 3.454, 16.093], [0.758, 5.728, 17.309], [9.002, 8.252, 19.218], [5.726, 3.01, 20.726], [2.213, 8.341, 22.88], [5.936, 10.048, 17.772], [0.422, 9.227, 18.593], [0.539, 1.615, 20.549], [9.22, 7.435, 21.074], [9.21, 10.005, 21.754], [4.052, 6.306, 17.249], [1.712, 6.725, 14.03], [4.889, 2.875, 16.015], [6.68, 2.147, 15.133], [8.63, 2.512, 14.484], [4.484, 5.839, 15.292], [4.533, 7.339, 14.243], [1.192, 4.152, 14.448], [2.67, 1.932, 17.69], [4.217, 3.888, 14.442], [9.308, 6.701, 13.398], [5.773, 2.238, 18.765], [5.405, 8.548, 15.029], [10.483, 3.926, 13.28], [3.682, 5.591, 12.164], [5.766, 7.53, 17.567], [9.111, 7.229, 15.041], [4.572, 6.95, 12.61], [0.924, 5.763, 15.24], [2.037, 9.326, 13.864], [0.528, 6.406, 11.233]]}, "run_times": ["melt and quench of 2 cells with the learned potential PET-MAD, 64 runs (164 atoms): 2,439 to 7,395 s each on 4 vCPUs (AMD EPYC, Intel Xeon).", "r²SCAN relaxation, 128 runs (164 atoms): 96 to 941 s each on 16 vCPUs (AMD EPYC, Intel Xeon).", "HSE06 single point, 4 runs (164 atoms): 360 to 808 s each on 16 vCPUs (AMD EPYC, Intel Xeon)."]}